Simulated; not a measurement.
{"formula": "Sc2Ni17C3", "space_group": "R-3m", "property": "electric field gradients and quadrupole couplings", "method": {"name": "r²SCAN", "program": "our DFT code", "known_error": "In our tests on 74 crystals, none a known magnet or with a U, 83 quadrupole couplings lay typically 10% from the measured ones, but small ones can be far off, and in four salts with nearly degenerate d orbitals Fe's Mössbauer splittings were mostly 1.6 to 3 times too large."}, "notes": ["The gradients are for atoms at rest. Vzz is the tensor's principal value of largest size. A coupling is the size of eQVzz/h, for the isotope's tabulated quadrupole moment Q (Stone, IAEA, INDC(NDS)-0833, 2021). A site's number counts its element's sites in the structure's order.", "The gradient at Ni1, Ni2, Ni3 and Ni4 is less sure than the known error says. In our repeats of gradients over 0.3 × 10²¹ V/m² that passed our other checks, our DFT code's and VASP's sizes differed by over a quarter at 17 of 48 sites of Ni and 12 of 44 of Ir, against 4% of all others.", "The gradients are those of the magnetic state, whose order, uneven filling of the orbitals or slight distortion can give a site a gradient or an asymmetry that the structure's symmetry forbids. Where it makes a site's atoms differ, the largest is given. An NQR line leaves out the hyperfine field of that order, which would split it."], "caution": "Some of these results are doubtful; see the notes after them.", "structure": {"cell": {"a": 8.32, "c": 12.209}, "sites": [["Sc", "6c", 0, 0, 0.3239], ["Ni", "6c", 0, 0, 0.0984], ["Ni", "9d", 0.5, 0, 0.5], ["Ni", "18f", 0.2844, 0, 0], ["Ni", "18h", 0.1645, 0.8355, 0.1847], ["C", "9e", 0.5, 0, 0]], "relaxed_in": "r²SCAN", "starting_structure": "a guess, made by putting other elements into a known structure and scaling its cell"}, "values": {"sites": {"Sc": {"Vzz_1e21_V_per_m2": 2.74, "asymmetry": 0.0, "Vzz_axis": "along c", "isotope": "45Sc", "quadrupole_coupling_size_MHz": 14.6, "highest_NQR_line_MHz": 3.12}, "Ni1": {"Vzz_1e21_V_per_m2": 1.16, "asymmetry": 0.0, "isotope": "61Ni", "quadrupole_coupling_size_MHz": 4.53, "highest_NQR_line_MHz": 2.27}, "Ni2": {"Vzz_1e21_V_per_m2": 2.67, "asymmetry": 0.82, "isotope": "61Ni", "quadrupole_coupling_size_MHz": 10.4, "highest_NQR_line_MHz": 5.77}, "Ni3": {"Vzz_1e21_V_per_m2": -2.82, "asymmetry": 0.82, "isotope": "61Ni", "quadrupole_coupling_size_MHz": 11.1, "highest_NQR_line_MHz": 6.11}, "Ni4": {"Vzz_1e21_V_per_m2": -3.09, "asymmetry": 0.53, "isotope": "61Ni", "quadrupole_coupling_size_MHz": 12.1, "highest_NQR_line_MHz": 6.33}, "C": {"Vzz_1e21_V_per_m2": 2.05, "asymmetry": 0.1}}}, "ground_state": {"method": "r²SCAN", "program": "our DFT code", "energy_above_hull_meV_per_atom": 82, "magnetic_order": "antiferromagnetic"}, "notes_on_the_results": {"notes": ["At Ni1, Ni2, Ni3, Ni4 and C, a coarser mesh of k-points may change the gradient by up to a quarter, or by 0.04 × 10²¹ V/m² where it is small.", "Where the asymmetry is near 1, Vzz's sign and axis say little.", "The remaining notes are on the crystal's structure and ground state.", "DFT often gives a metal weak moments that the real one lacks, so this one's may not be real."]}, "run_times": {"this_property": ["Our DFT code, r²SCAN single point with electric field gradients, 2 runs (44 atoms, spin-polarised): 2.2 min (100 k-points) and 3.3 min (245 k-points) on 16 vCPUs (Intel Xeon)."]}}